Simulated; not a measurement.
{"formula": "Na2Co3Cl8", "space_group": "R-3m", "property": "electric field gradients and quadrupole couplings", "method": {"name": "r²SCAN+U (U = 2.3 eV on Co)", "program": "dft", "known_error": "In our tests on 74 crystals, none a known magnet or with a U, 83 quadrupole couplings lay typically 10% from the measured ones, but small ones can be far off, and in four salts with nearly degenerate d orbitals Fe's Mössbauer splittings were mostly 1.6 to 3 times too large."}, "notes": ["The gradients are for atoms at rest. Vzz is the tensor's principal value of largest size. A coupling is the size of eQVzz/h, for the isotope's tabulated quadrupole moment Q (Stone, IAEA, INDC(NDS)-0833, 2021). A site's number counts its element's sites in the structure's order.", "The gradients are those of the magnetic state, whose order, uneven filling of the orbitals or slight distortion can give a site a gradient or an asymmetry that the structure's symmetry forbids. Where it makes a site's atoms differ, the largest is given. An NQR line leaves out the hyperfine field of that order, which would split it.", "The remaining notes are on the crystal's structure and ground state.", "In our tests on five chlorides and bromides, the gap in r²SCAN with a U was up to 1.5 eV too narrow.", "r²SCAN+U can choose the wrong magnetic order, or give one to a crystal that really has none."], "caution": "The crystal's structure or ground state is in some doubt; see the notes after the results.", "structure": {"cell": {"a": 7.257, "c": 19.284}, "sites": [["Na", "6c", 0, 0, 0.3411], ["Co", "9d", 0.5, 0, 0.5], ["Cl", "6c", 0, 0, 0.0978], ["Cl", "18h", 0.1588, 0.8412, 0.237]], "relaxed_in": "r²SCAN+U (U = 2.3 eV on Co)", "starting_structure": "a guess, made by putting other elements into another crystal's structure, and relaxing or resizing it with learned potentials"}, "values": {"sites": {"Na": {"Vzz_1e21_V_per_m2": -0.62, "asymmetry": 0.0, "isotope": "23Na", "quadrupole_coupling_size_MHz": 1.55, "highest_NQR_line_MHz": 0.777}, "Co": {"Vzz_1e21_V_per_m2": 8.28, "asymmetry": 0.59, "isotope": "59Co", "quadrupole_coupling_size_MHz": 84.1, "highest_NQR_line_MHz": 17.4}, "Cl1": {"Vzz_1e21_V_per_m2": -3.0, "asymmetry": 0.0, "Vzz_axis": "along c", "isotope": "35Cl", "quadrupole_coupling_size_MHz": 5.93, "highest_NQR_line_MHz": 2.97}, "Cl2": {"Vzz_1e21_V_per_m2": -7.93, "asymmetry": 0.23, "Vzz_axis": "at 87° to its shortest bond (to Co)", "isotope": "35Cl", "quadrupole_coupling_size_MHz": 15.7, "highest_NQR_line_MHz": 7.9}}}, "ground_state": {"method": "r²SCAN+U", "program": "dft", "energy_above_hull_meV_per_atom": 12, "magnetic_order": "antiferromagnetic"}, "notes_on_the_results": {"notes": ["By Löwdin's projections, Cl1's p orbital along the axis of Vzz holds 1.89 electrons, and the two across it 1.86 each on average; Cl2's p orbital along the axis of Vzz holds 1.95 electrons, and the two across it 1.86 each on average. These counts move charge from anions to cations, so they compare only between sites with like neighbours, and to about 0.03 electron. In our tests an imbalance of under 0.2 electron followed the gradient poorly.", "The remaining notes are on the crystal's structure and ground state.", "The electrons with a U may settle in several states, and this is the lowest that a search found in this cell."]}, "run_times": {"this_property": ["r²SCAN+U single point with electric field gradients (26 atoms, 75 k-points, spin-polarised): 31 s on 16 vCPUs (Intel Xeon).", "r²SCAN+U single point (26 atoms, 75 k-points, spin-polarised): 17 s on 16 vCPUs (AMD EPYC).", "Together these used 13 vCPU-minutes."]}}